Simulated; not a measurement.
{"formula": "Fe2RuIr9", "space_group": "P4/mmm", "property": "plasma frequency and Fermi velocity", "method": {"name": "r²SCAN", "program": "The DFT code and BoltzTraP2 26.3.1", "known_error": "In our tests on 28 metals, its plasma frequencies missed the measured ones by 13% in the median and were mostly too high, most of all in the magnets Fe and FeSn, at 1.7 and 2.6 times the measured."}, "notes": ["BoltzTraP2 interpolated the bands from 10912 irreducible k-points. The sums over the Fermi surface are at 300 K, without spin–orbit coupling. The plasma frequency is Drude's, unscreened. All electrons are taken to have one mean free path λ, which isn't calculated. Correlations that make electrons heavier are left out.", "These are the figures of the magnetic order that is given, and can change much with that order.", "The remaining notes are on the crystal's structure and ground state.", "r²SCAN puts the magnetic metals Cr, Fe and Co too low in energy beside many of their compounds, so one that has been made can seem unstable, most of all where that element is among its competing phases.", "r²SCAN can give a metal moments that are too large, or that the real one lacks, and can choose the wrong order."], "structure": {"cell": {"a": 3.81, "c": 11.477}, "sites": [["Fe", "2g", 0, 0, 0.3374], ["Ru", "1a", 0, 0, 0], ["Ir", "1c", 0.5, 0.5, 0], ["Ir", "2e", 0, 0.5, 0.5], ["Ir", "2h", 0.5, 0.5, 0.3331], ["Ir", "4i", 0, 0.5, 0.1655]], "relaxed_in": "r²SCAN", "starting_structure": "a calculated one from the Alexandria database"}, "values": {"plasma_frequency_eV": 4.04, "rms_fermi_velocity_1e5_m_per_s": 3.33, "resistivity_times_mean_free_path_1e-16_ohm_m2": 11.4, "lowest_plasma_frequency_eV": 3.33, "highest_plasma_frequency_eV": 4.35, "resistivity_times_mean_free_path_along_best_axis_1e-16_ohm_m2": 9.91, "resistivity_times_mean_free_path_along_worst_axis_1e-16_ohm_m2": 16.2}, "ground_state": {"method": "r²SCAN", "program": "dft", "energy_above_hull_meV_per_atom": 7, "magnetic_order": "antiferromagnetic"}, "notes_on_the_results": {"notes": ["The plasma frequency is 4.35 eV in the ab plane and 3.33 along c, with a root mean square of 4.04. On their own k-mesh, these sums have 0.78 states per eV and atom at the Fermi level.", "The resistivity times λ is 9.91 × 10⁻¹⁶ Ω m² in the ab plane and 16.2 along c, with a harmonic mean of 11.4."]}, "run_times": {"this_property": ["r²SCAN single point with band energies, 95 runs (24 atoms, 270 k-points, spin-polarised): from 48 s (bands at 50 k-points) to 4.6 min (bands at 242 k-points) on 16 vCPUs, summing to 3.2 h.", "BoltzTraP2, band interpolation and Boltzmann transport, 5 runs (24 atoms): from 8 s (42 bands, 50 irreducible k-points) to 42 s (44 bands, 1,890 irreducible k-points) on 4 vCPUs (AMD EPYC), summing to 82 s.", "BoltzTraP2, band interpolation and Boltzmann transport, 2 runs (24 atoms, 46 bands): 2.4 min (5,229 irreducible k-points) and 8.4 min (10,912 irreducible k-points) on 32 vCPUs (AMD EPYC).", "Together these used 56 vCPU-hours."]}}